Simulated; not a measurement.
{"formula": "TiNbCuAu", "space_group": "P4mm", "property": "Mössbauer parameters", "of": {"nucleus": "197Au"}, "method": {"name": "r²SCAN", "program": "dft", "known_error": "Those of linear gold(I) were 11 to 38% too small, and those of square-planar gold(III) up to 1.9 mm/s off, most of all where the measured one is near zero."}, "notes": ["Spin–orbit coupling is left out, which can move the gradients at and beside Au. In our tests it moved some heavy elements' by next to nothing, and Bi's in Bi₂Se₃ by over half.", "The line was fitted to shifts from −1.47 to +2.45 mm/s, so one outside that range may be further off."], "values": {"sites": {"Au": {"isomer_shift_mm_per_s": null, "quadrupole_splitting_mm_per_s": -1.64, "Vzz_1e21_V_per_m2": -15.5, "asymmetry": 0, "Vzz_axis": "along c (towards a neighbouring Nb)"}}}, "structure": {"cell": {"a": 3.245, "c": 6.036}, "sites": [["Ti", "1a", 0, 0, 0], ["Nb", "1b", 0.5, 0.5, 0.2839], ["Cu", "1a", 0, 0, 0.5161], ["Au", "1b", 0.5, 0.5, 0.755]], "relaxed_in": "r²SCAN", "starting_structure": "a calculated one from the Alexandria database"}, "ground_state": {"method": "r²SCAN", "program": "dft", "energy_above_hull_meV_per_atom": 71, "magnetic_order": "none"}, "notes_on_the_results": {"notes": ["The parameters are for atoms at rest. Velocities are for the γ ray of 77.3 keV. The splitting has the sign of eQVzz, for the ground level's tabulated quadrupole moment Q of +547 mb (Stone, IAEA, INDC(NDS)-0833, 2021).", "At Au the isomer shift comes out as +4.78 mm/s.", "By Löwdin's projections in the DFT code, Au's d orbitals hold 9.56 electrons, and dxy + dx²−y² − (dxz + dyz)/2 − dz² is +0.06, with z along the axis of Vzz. These counts move charge from anions to cations, so they compare only between sites with like neighbours, and to about 0.03 electron. A positive imbalance makes Vzz more positive, but uneven p orbitals, which aren't counted, often outweigh it.", "The isomer shift is against a source in Pt, from the density at the nucleus by a straight line that is fitted to the measured shifts of 12 sites. It misses those by nearly a fifth of their range, so the shift isn't given as a value."]}, "run_times": {"this_property": ["r²SCAN single point with electric field gradients (4 atoms, 14,976 k-points): 1.8 min on 4 vCPUs (Intel Xeon).", "r²SCAN single point with electric field gradients on a coarser k-mesh as a check (4 atoms, 6,084 k-points): 34 s on 4 vCPUs (Intel Xeon).", "r²SCAN single point (4 atoms, 3,200 k-points): 34 s on 4 vCPUs (AMD EPYC).", "Together these used 12 vCPU-minutes."]}}